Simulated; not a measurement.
{"formula": "AuGaGe", "space_group": "F-43m", "property": "band gap", "method": {"name": "HSE06, without phonons or spin–orbit coupling", "program": "dft", "known_error": "In our tests HSE06 closed several narrow gaps, of up to 0.3 eV, and an optical one of 0.75 eV. A zero can also be false where the real crystal has a lower symmetry."}, "structure": {"cell": {"a": 6.163}, "sites": [["Au", "4a", 0, 0, 0], ["Ga", "4c", 0.25, 0.25, 0.25], ["Ge", "4d", 0.75, 0.75, 0.75]], "relaxed_in": "r²SCAN", "starting_structure": "a calculated one from the Alexandria database"}, "values": {"band_gap_eV": 0.0, "band_gap_with_spin_orbit_eV": null}, "ground_state": {"method": "r²SCAN", "program": "dft", "energy_above_hull_meV_per_atom": 128, "band_gap_eV": 0.0, "band_gap_with_spin_orbit_eV": 0.0, "magnetic_order": "none"}, "notes_on_the_results": {"notes": ["HSE06 with spin–orbit coupling wasn't run, since so plain a metal would have no gap with it either."]}, "run_times": {"this_property": ["HSE06 single point with band energies (3 atoms, 6×6×6 k-mesh, bands at 3 k-points): 10 s on 16 vCPUs (AMD EPYC)."]}}